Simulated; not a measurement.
{"material": "amorphous Si₃₄Ti₇Te₅₉ oxide", "nominal_atomic_percent": {"O": 66.67, "Si": 11.33, "Te": 19.67, "Ti": 2.33}, "how_its_cells_were_made": "The learned potential PET-MAD-S 1.6 cooled 6 melts of about 100 atoms (starting temperature 3500 to 3900 K) at 77 to 85 K/ps, with its pressure corrected to DFT's, to 45% of their starting temperature, and then to 300 K in a few ps. VASP, in r²SCAN+rVV10 without spin, then relaxed each glass's atoms and volume at 0 K. Springs kept the hot anions from pairing. So fast a quench leaves more disorder than a real glass has, and the composition may really crystallise or unmix.", "cells": 6, "density": {"method": "The volume that VASP's r²SCAN+rVV10 gave after the learned potential's quench.", "known_error": "It was 4% from the measured density (root mean square) in 45 oxide glasses and dense films.", "g_per_cm3": 4.44}, "thermal_conductivity": {"method": "Calculated by the harmonic theory of Allen and Feldman, in r²SCAN+rVV10 without spin, by our plane-wave PAW DFT code. That relaxed each cell's atoms again at its volume, to 0.003 eV/Å, and found its force constants by perturbation theory, at 500 eV and Γ. They were interpolated to 4×4×4 wavevectors, with the long-ranged forces of the Born charges. A mode's diffusivity sums its couplings to the others by the heat flux, and we gave that sum's delta function a Gaussian's standard deviation of 1.1 to 1.2 meV, which is four spacings of the lower half of the modes. The modes have Bose–Einstein statistics, and the structure is frozen at every temperature. Anharmonicity, the long free paths of sound waves, any electrons' heat and a film's interfaces are left out.", "known_error": "It usually reads low, and it failed its check on films. For about 55 bulk oxide glasses at room temperature, it gave a median 0.8 of the measured value, and 0.65 to 1.1 for eight in ten. About a quarter of those were measured as diffusivities, which we multiplied by our own heat capacities. For 19 oxide and nitride films the median was 0.8 too, but that range was 0.5 to 1.6, and it predicted the changes between one laboratory's films no better than assuming none. In–Zn and In–Ga–Zn oxides read 0.45 to 0.75, and no oxide of Hf or Zr could be checked. Other temperatures are nearly unchecked, and the cold values can be much lower still, as Si₃N₄'s was at 100 K.", "numerical_tests": "In tests on three to fourteen oxide cells each, other k-points, a higher cutoff or HSE06 moved the value at 300 K by under 2%. Twice the atoms moved Al₂O₃'s by 2%, and SiO₂'s by −1 ± 8%. VASP's force constants, with our own sum, agreed within 3% in two cells.", "cautions": ["Some of these results are doubtful; see the notes after them."], "at_300_k_w_per_m_k": 0.565, "its_standard_error_over_the_cells": 0.01, "by_cell_at_300_k_w_per_m_k": {"1": 0.554, "2": 0.558, "3": 0.521, "4": 0.588, "5": 0.57, "6": 0.596}, "thermal_diffusivity_at_300_k_mm2_per_s": 0.287, "by_temperature_w_per_m_k": {"100 K": 0.324, "150 K": 0.419, "200 K": 0.484, "250 K": 0.53, "300 K": 0.565, "400 K": 0.61, "500 K": 0.638, "600 K": 0.655}, "notes_on_the_results": {"cautions": ["In cell 6, some interpolated modes away from Γ are imaginary, and are left out."]}}, "minimum_thermal_conductivity": {"method": "Cahill and Pohl's formula, for comparison, with the speeds of sound from Voigt's averages of VASP's r²SCAN+rVV10 elastic constants. For those a learned potential proposed how the ions follow a strain.", "known_error": "For about 75 oxides and nitrides, the value at 300 K was a median 1.0 times the measured one, and 0.7 to 1.6 for eight in ten. Such cells' Young's moduli average about a fifth under the measured ones, so the speeds are probably a tenth low.", "longitudinal_and_transverse_speeds_km_per_s": [3.72, 2.18], "at_300_k_w_per_m_k": 0.7, "at_high_temperature_w_per_m_k": 0.74}, "thermodynamics": {"method": "Our harmonic sums over the same r²SCAN+rVV10 modes of our DFT code, at constant volume.", "known_error": "They weren't checked against measurements. They leave out anharmonicity, expansion, the glass transition and the configurational entropy.", "heat_capacity_j_per_g_k": {"100 K": 0.199, "150 K": 0.285, "200 K": 0.351, "250 K": 0.403, "300 K": 0.444, "400 K": 0.5, "500 K": 0.535, "600 K": 0.558}, "vibrational_entropy_at_300_k_j_per_k_and_mole_of_atoms": 20.3, "zero_point_energy_mev_per_atom": 77.0}, "vibrations": {"method": "Our sums over the same harmonic r²SCAN+rVV10 modes and Allen–Feldman diffusivities of our DFT code, with the cells pooled. A participation ratio is 1 where all atoms share a mode's energy equally.", "known_error": "They weren't checked against measurements. In four cells of various glasses, VASP's wavenumbers agreed within about 5 cm⁻¹ (root mean square). So small a cell describes the lowest band poorly, and overstates a localised mode's participation ratio.", "columns": ["per cent of the modes", "their mean diffusivity in mm²/s", "per cent of the conductivity at 300 K", "their mean participation ratio at Γ", "per cent of the infrared intensity at Γ, by the Born charges of every cell"], "by_wavenumber_per_cm": {"0 to 100": [12.4, 0.487, 29.4, 0.28, 1.2], "100 to 200": [16.4, 0.324, 24.9, 0.38, 4.0], "200 to 300": [15.8, 0.275, 18.8, 0.39, 9.1], "300 to 400": [12.8, 0.24, 12.0, 0.34, 10.8], "400 to 500": [9.5, 0.174, 5.6, 0.25, 8.8], "500 to 600": [7.5, 0.125, 2.6, 0.17, 10.0], "600 to 700": [6.6, 0.184, 2.8, 0.16, 14.2], "700 to 800": [6.1, 0.161, 1.8, 0.14, 8.2], "800 to 900": [2.9, 0.097, 0.4, 0.09, 8.5], "900 to 1000": [5.5, 0.185, 1.1, 0.12, 14.6], "1000 to 1100": [3.0, 0.165, 0.4, 0.09, 7.5], "1100 to 1200": [1.5, 0.077, 0.1, 0.04, 3.2]}}, "dielectric_response": {"method": "Perturbation theory in r²SCAN+rVV10 by our DFT code, on a shifted 2×2×2 mesh, with the ions' part from the harmonic modes at Γ. One soft mode can dominate that part in a cell, so these are medians over every cell.", "known_error": "These weren't themselves checked against measurements. In 356 oxide cells both constants were a median 2% above those of a method in VASP, whose static constant erred by about 25% against measured oxides. That one was 1.6 to 1.8 times too high for five of nine films with much La or Zr, and only 0.4 to 0.6 of the four highest measured constants, those of Nb₂O₅, SrTa₂O₆, LaLuO₃ and a bismuth borate.", "electronic_dielectric_constant": 3.71, "static_dielectric_constant": 14.3, "mean_born_charges_e": {"O": -2.03, "Si": 3.74, "Te": 4.19, "Ti": 4.67}}, "run_times": ["r²SCAN+rVV10 relaxation, perturbation theory with a field and Allen–Feldman sums in our DFT code, 6 runs (99 to 102 atoms): 476 to 730 s each on 16 vCPUs (AMD EPYC)."]}